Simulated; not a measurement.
{"formula": "Ag6Ga2Al3", "space_group": "R-3m", "property": "electric field gradients and quadrupole couplings", "method": {"name": "r²SCAN", "program": "dft", "known_error": "In our tests on 74 crystals, 83 quadrupole couplings of various elements lay typically 10% from the measured ones, and within 25% four times in five, though small ones can be far off."}, "notes": ["The gradients are for atoms at rest. Vzz is the tensor's principal value of largest size. A coupling is the size of eQVzz/h, for the isotope's tabulated quadrupole moment Q (Stone, IAEA, INDC(NDS)-0833, 2021). A site's number counts its element's sites in the structure's order."], "caution": "Some of these results are doubtful; see the notes after them.", "values": {"sites": {"Ag1": {"Vzz_1e21_V_per_m2": -1.29, "asymmetry": 0.0}, "Ag2": {"Vzz_1e21_V_per_m2": -0.56, "asymmetry": 0.0}, "Ag3": {"Vzz_1e21_V_per_m2": -3.31, "asymmetry": 0.0}, "Ga": {"Vzz_1e21_V_per_m2": -3.7, "asymmetry": 0.0, "isotope": "69Ga", "quadrupole_coupling_size_MHz": 15.3, "highest_NQR_line_MHz": 7.64}, "Al1": {"Vzz_1e21_V_per_m2": -0.94, "asymmetry": 0.0, "Vzz_axis": "along c", "isotope": "27Al", "quadrupole_coupling_size_MHz": 3.32, "highest_NQR_line_MHz": 0.997}, "Al2": {"Vzz_1e21_V_per_m2": -0.93, "asymmetry": 0.0, "Vzz_axis": "along c", "isotope": "27Al", "quadrupole_coupling_size_MHz": 3.29, "highest_NQR_line_MHz": 0.988}}}, "structure": {"cell": {"a": 2.927, "c": 74.253}, "sites": [["Ag", "6c", 0, 0, 0.0895], ["Ag", "6c", 0, 0, 0.1826], ["Ag", "6c", 0, 0, 0.3633], ["Ga", "6c", 0, 0, 0.4538], ["Al", "3a", 0, 0, 0], ["Al", "6c", 0, 0, 0.2735]], "relaxed_in": "r²SCAN", "starting_structure": "a calculated one from the Alexandria database"}, "ground_state": {"method": "r²SCAN", "program": "dft", "energy_above_hull_meV_per_atom": 54, "magnetic_order": "none"}, "notes_on_the_results": {"notes": ["By Löwdin's projections, Al1's p orbital along the axis of Vzz holds 0.98 electrons, and the two across it 0.74 each on average; Al2's p orbital along the axis of Vzz holds 0.97 electrons, and the two across it 0.74 each on average. These counts move charge from anions to cations, so they compare only between sites with like neighbours, and to about 0.03 electron. In our tests such counts followed large changes of a gradient, but not always those of about 10%.", "At Ag1, Ag2, Ag3 and Ga, a coarser mesh of k-points may change the gradient by up to a quarter, or by 0.04 × 10²¹ V/m² where it is small."]}, "run_times": {"this_property": ["r²SCAN single point with electric field gradients (11 atoms, 1,156 k-points): 19 s on 16 vCPUs (Intel Xeon).", "r²SCAN single point with electric field gradients (11 atoms, 625 k-points): 39 s on 4 vCPUs (Intel Xeon).", "r²SCAN single point (11 atoms, 625 k-points): 42 s on 4 vCPUs (Intel Xeon).", "Together these used 10 vCPU-minutes."]}}